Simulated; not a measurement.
{"formula": "Ca2ZnRhO5", "space_group": "Cmc2_1", "property": "relaxed structure and formation energy", "method": {"name": "r²SCAN", "program": "dft", "known_error": "On oxides and halides in our tests, it missed measured formation enthalpies by 0.07 eV per atom and volumes by 1% on average. Its competing phases and elements may have used one too. Put on one zero, their energies agreed within 0.13 meV per atom in nine of ten, but about one magnetic run in fifty ended in another state."}, "notes": ["A learned potential took the relaxation's first steps, and DFT finished it. No distortion of lower symmetry was looked for, except any that an order of spins or orbitals brings, so the crystal may be unstable against one.", "The hull is built from a list of measured and predicted phases of these elements, in the same method. Most of those were relaxed by a learned potential and then loosely by DFT, which in a few left the potential's cell as it was.", "In our tests the cohesive energies of 22 transition metals missed by 0.4 eV per atom on average, and a compound carries its elements' errors in proportion.", "A label such as Ca1 counts that element's sites, in the structure's order.", "The formation energy is relative to fcc Ca, hcp Zn, fcc Rh and O₂ molecules.", "Our list of phases has no other structure of this formula, so none was compared.", "Without a U, r²SCAN can turn an insulating oxide or halide with moments into a metal.", "The calculation leaves out spin–orbit coupling, which is strong on Rh, and can change or remove the moments, and with them the order and any gap.", "r²SCAN can give a metal moments that are too large, or that the real one lacks, and can choose the wrong order."], "caution": "Some of these results are doubtful; see the notes after them.", "structure": {"cell": {"a": 3.194, "b": 13.784, "c": 9.401}, "sites": [["Ca", "4a", 0, 0.1175, 0], ["Ca", "4a", 0, 0.1236, 0.4198], ["Zn", "4a", 0, 0.4846, 0.2296], ["Rh", "4a", 0, 0.221, 0.7002], ["O", "4a", 0, 0.0785, 0.6716], ["O", "4a", 0, 0.2791, 0.0651], ["O", "4a", 0, 0.2873, 0.3323], ["O", "4a", 0, 0.369, 0.7024], ["O", "4a", 0, 0.4974, 0.4354]], "relaxed_in": "r²SCAN", "before_relaxation": {"source": "a calculated one from the Alexandria database", "space_group": "Cmc2_1", "cell": {"a": 3.238, "b": 13.91, "c": 9.614}, "sites": [["Ca", "4a", 0, 0.1159, 0], ["Ca", "4a", 0, 0.1237, 0.4168], ["Zn", "4a", 0, 0.4821, 0.2292], ["Rh", "4a", 0, 0.2221, 0.6951], ["O", "4a", 0, 0.0785, 0.6644], ["O", "4a", 0, 0.2777, 0.0605], ["O", "4a", 0, 0.2863, 0.3265], ["O", "4a", 0, 0.3705, 0.6975], ["O", "4a", 0, 0.4975, 0.4316]]}}, "values": {"formation_energy_eV_per_atom": -2.098, "energy_above_hull_meV_per_atom": 47, "cohesive_energy_eV_per_atom": 4.91, "band_gap_eV": 0.0, "states_at_fermi_level_per_eV_per_atom": 0.16, "unenhanced_sommerfeld_coefficient_mJ_per_K2_per_mol_of_atoms": 0.38, "density_g_per_cm3": 5.27, "volume_Å3_per_atom": 11.5, "magnetic_order": "ferromagnetic", "kind_of_order_is_decided_in_this_method": false, "net_moment_μB_per_formula_unit": 1.0, "dimensions_of_bonding": 3, "is_polar": true, "nearest_neighbours_Å": {"Zn–O": 1.9, "Rh–O": 1.98, "Ca–O": 2.31}, "neighbours": {"Ca1": "7 O at 2.31 to 2.60 Å [2 more O at 3.13 to 3.15 Å]", "Ca2": "8 O at 2.37 to 2.60 Å", "Zn": "5 O (4 at 1.90 to 2.03 and 1 at 2.78 Å) [1 more O at 2.89 Å]", "Rh": "6 O (1 at 1.98, 2 at 2.03 and 3 at 2.04 Å) [RhO₆ octahedron, angles 76 to 104°]", "O1": "2 Zn at 1.90 Å, 1 Rh at 1.98 Å and 1 Ca at 2.45 Å", "O2 and O3": "2 Rh at 2.03 to 2.04 Å (103 to 104° apart) and 3 Ca at 2.31 to 2.60 Å", "O4": "1 Zn at 2.03 Å, 1 Rh at 2.04 Å (Zn–O–Rh 173°) and 4 Ca (2 at 2.49 and 2 at 2.60 Å)", "O5": "2 Zn at 1.94 and 2.78 Å and 4 Ca (2 at 2.33 and 2 at 2.37 Å)"}, "shortest_distances_of_other_pairs_Å": {"Ca–Rh": 2.96, "Ca–Zn": 3.07, "Ca–Ca": 3.19, "Zn–Zn": 3.19, "Rh–Rh": 3.19, "Zn–Rh": 3.26}, "lowest_mixture_of_other_formulas": [{"formula": "CaRhO3", "space_group": "Cmcm", "share_of_atoms": 0.556, "formation_energy_eV_per_atom": -1.919, "structure_is_from": "the Materials Project"}, {"formula": "CaO", "space_group": "Fm-3m", "share_of_atoms": 0.222, "formation_energy_eV_per_atom": -3.219, "structure_is_from": "the Materials Project"}, {"formula": "ZnO", "space_group": "P6_3mc", "share_of_atoms": 0.222, "formation_energy_eV_per_atom": -1.636, "structure_is_from": "the Materials Project"}], "energy_above_that_mixture_meV_per_atom": 47}, "notes_on_the_results": {"notes": ["The states at the Fermi level are averaged over about 0.1 eV. Its bands overlap so little that this average may be what gives it most of them, so they and the Sommerfeld coefficient are only rough.", "Through its 7 O, Ca1 shares faces with 2 Ca, edges with 4 Ca, 2 Zn and 3 Rh, and corners with 4 Ca, 2 Zn and 2 Rh. Through its 8 O, Ca2 shares faces with 2 Ca and 1 Rh, edges with 4 Ca, 4 Zn and 2 Rh, and corners with 4 Ca and 2 Rh. Through its 5 O, Zn shares edges with 6 Ca, and corners with 2 Ca, 4 Zn (Zn–O–Zn 115 to 180°) and 3 Rh. Through its 6 O, Rh shares a face with 1 Ca, edges with 5 Ca and 2 Rh, and corners with 4 Ca and 3 Zn.", "The magnetic order is undecided, since the lowest states are too close to rank with confidence.", "It has no gap, as the valence and conduction bands overlap, by at least 0.07 eV."]}, "run_times": {"relaxation_and_ground_state": ["The learned potential PET-MAD, first guess at the structure, which DFT may not use (18 atoms): 11 s on 4 vCPUs (Intel Xeon).", "r²SCAN single point, 2 runs (18 atoms): 22 s (144 k-points, light settings) and 32 s (81 k-points, spin-polarised) on 4 vCPUs (AMD EPYC).", "r²SCAN single point, 13 runs (spin-polarised): from 11 s (18 atoms, 144 k-points, light settings) to 2.7 min (72 atoms, 40 k-points, light settings) on 16 vCPUs (AMD EPYC), summing to 12 min.", "r²SCAN single point, 2 runs (72 atoms, 160 k-points, spin-polarised): 4.1 to 7.1 min each on 32 vCPUs (AMD EPYC).", "r²SCAN relaxation, 4 runs (spin-polarised): from 40 s (18 atoms, 180 k-points, 6 steps) to 3.9 min (72 atoms, 24 k-points, 7 steps) on 16 vCPUs (AMD EPYC), summing to 8.7 min.", "r²SCAN single point with band energies, 4 runs (18 atoms, 640 k-points, spin-polarised): from 45 s (bands at 42 k-points) to 95 s (bands at 217 k-points) on 16 vCPUs (AMD EPYC), summing to 4.3 min.", "Together these used 13 vCPU-hours."]}}